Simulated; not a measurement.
{"formula": "Tl4Y3PuSe8", "space_group": "R-3m", "property": "refractive index and optical absorption", "method": {"name": "r²SCAN+rVV10 by independent particles, moved to HSE06's gap, without excitons, local fields, phonons or spin–orbit coupling", "program": "dft", "known_error": "We have no test on magnets, and in our tests on 54 other crystals with direct gaps over 1.2 eV, it missed the refractive index measured below the gap by 3% on average."}, "notes": ["Spin–orbit coupling, which is left out, splits a partly filled f shell, and may change the gap and this spectrum markedly.", "The onsets share the error of HSE06's gap. We have no test on such magnets, and in our tests on four magnetic dioxides of actinides HSE06 missed the measured gap by 0.3 eV on average.", "The remaining notes are on the crystal's structure and ground state.", "A partly filled 5f shell has several states in r²SCAN, and a calculation can end in one that is up to 0.1 eV per atom above the lowest, with another gap and another ranking of the magnetic orders.", "r²SCAN puts the filled 5f levels of plutonium too high and the empty ones too low, so the real gap may be much wider than r²SCAN's.", "With spin–orbit coupling a gap in r²SCAN+rVV10 is usually too narrow, so it needn't be nearer the real one than the gap without.", "r²SCAN+rVV10 can choose the wrong magnetic order, or give one to a crystal that really has none."], "caution": "Some of these results are doubtful; see the notes after them.", "structure": {"cell": {"a": 8.341, "c": 23.008}, "sites": [["Tl", "3a", 0, 0, 0], ["Tl", "9e", 0.5, 0, 0], ["Y", "9d", 0.5, 0, 0.5], ["Pu", "3b", 0, 0, 0.5], ["Se", "6c", 0, 0, 0.2354], ["Se", "18h", 0.1643, 0.8357, 0.0976]], "relaxed_in": "r²SCAN+rVV10", "starting_structure": "a calculated one from the Alexandria database"}, "values": {"refractive_index_at_long_wavelengths": 2.61, "electronic_permittivity": 6.79, "refractive_index_at_589_nm": 2.8, "refractive_index_at_589_nm_by_polarisation": {"across c": 2.79, "along c": 2.82}, "birefringence_at_long_wavelengths": 0.047, "birefringence_at_589_nm": 0.042, "abbe_number": null, "onset_of_direct_absorption_at_1_per_μm_eV": 2.75, "onset_above_band_gap_eV": 0.9, "onset_of_direct_absorption_at_10_per_μm_eV": 3.44, "direct_absorption_at_589_nm_per_μm": 0.1, "efficiency_of_an_ideal_solar_cell_0.5_μm_thick_by_direct_absorption_percent": 9.4}, "ground_state": {"method": "r²SCAN+rVV10", "program": "dft", "energy_above_hull_meV_per_atom": 0, "magnetic_order": "antiferromagnetic"}, "notes_on_the_results": {"notes": ["Every transition is moved up by 1.05 eV, which makes the least direct gap 2.01 eV, as in HSE06. The band gap in HSE06 is 1.84 eV, and without phonons nothing is absorbed between the two. The calculated cell, of 32 atoms, is nearly 8 copies of a smaller one, whose bands it folds together, so the least direct gap here may be an indirect gap of that smaller cell.", "The transition across r²SCAN+rVV10's least direct gap is forbidden or nearly so: its Kane energy 2|p|²/m is under 0.01 eV. The first transition at that point whose mean Kane energy is 1 eV or more lies 2.67 eV higher.", "Direct absorption that is under 1 per μm, but can still matter in a thick piece, begins at the least direct gap of 2.01 eV.", "Some polarisation reaches 1 per μm at 2.51 eV, and at 2.82 eV all of them do, a spread of 0.31 eV. By axis, it is first reached at 2.66 eV across c and 2.81 eV along c. In between, the strongest absorption falls back to 0.94 per μm, at 2.60 eV.", "Up to 9 eV, the mean ε₂, smoothed by 0.1 eV, has a peak of 15 at 5.3 eV.", "Light of 589 nm lies above the direct gap, so the index there is the real part of a complex one, which we haven't tested and which can change fast with the wavelength. The mean index rises by 0.1614 from 656 to 486 nm, for an Abbe number of 11.2, which doesn't count, since the crystal absorbs at or near those wavelengths.", "Sunlight (AM1.5G) offers 18.4 mA/cm² above the band gap of 1.84 eV, of which a film 500 nm thick on a mirror, with no reflection at its front, absorbs 6.7 by direct transitions. With only the radiative loss of a perfect absorber with that gap, a film's efficiency would be 9.4%. That is as uncertain as the absorption near the edge.", "The shift exceeds the gap that it corrects, so the strength of the absorption near the edge is uncertain. Where that absorption is strong, the index is uncertain too, even at long wavelengths. In a magnet one shift for all transitions is crude, and those within an ion's own shell, which colour many such crystals, are missing. Its magnetic order, with its orbitals, has less symmetry than the given structure, and so adds to any difference between polarisations. Domains, or warmth, would average that part out. With Tl and Pu, spin–orbit coupling could lower the edge by anything from almost nothing to about 1.2 eV, and no value from this spectrum is corrected for that. If p, d or f levels of Tl and Pu form a band edge, spin–orbit coupling mixes them, which can brighten a weak or forbidden transition, though not one that parity forbids, and can shrink the spread between polarisations. r²SCAN+rVV10 misplaces the f levels of Pu, so the transitions from or to them are unreliable.", "The order of its spins splits polarisations that the given structure makes alike, so the spread of the onsets is unsure, and the birefringence may owe something to that order.", "The remaining notes are on the crystal's structure and ground state.", "The ground state's moments on plutonium are the spins alone, without the orbital moments that spin–orbit coupling brings. The real moments on plutonium, and their order, may be quite different, or they may vanish.", "The ground state's band edges weren't searched for again with spin–orbit coupling, so its gap with that may be too wide."]}, "run_times": {"this_property": ["HSE06 single point with band energies, 2 runs (32 atoms, 9 k-points, bands at 6 k-points, spin-polarised): 21 min to 2.3 h each on 32 vCPUs (Intel Xeon).", "PBEsol+U single point, 2 runs (32 atoms, 3 k-points, spin-polarised): 57 s to 2.0 min each on 4 vCPUs (Intel Xeon).", "PBEsol+U search for the lowest filling of the orbitals (32 atoms, 3 k-points, spin-polarised, light settings): 13 min on 4 vCPUs (Intel Xeon).", "r²SCAN+rVV10 single point with independent-particle optics, 2 runs (32 atoms, 50 k-points, spin-polarised): 4.8 min (1 k-point for the optics, 104 empty bands) and 3.5 h (217 empty bands, k·p interpolation between the k-points) on 16 vCPUs (Intel Xeon).", "Together these used 144 vCPU-hours."]}}